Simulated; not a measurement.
{"material": "amorphous Al₀.₈Sn₀.₂O₁.₆ on GaN", "family": "amorphous insulators on GaN and silicon carbide", "design": {"channel": "GaN", "host": "Al", "guest": "Sn", "share": 0.2, "nitrogen": 0}, "what": "one cell of amorphous Al₀.₈Sn₀.₂O₁.₆", "formula": "Al36Sn9O72", "method": "Quenched from the melt with the learned potential PET-MAD, which also gave the vibrations, and relaxed with its cell in r²SCAN (our DFT code). The gap with vibrations is from one snapshot, so its difference from the gap at rest is noisy. A gap is at Γ. It passes over one filled level for every 20 anions, and up to as many empty ones that are spread over fewer than ten atoms. Our DFT code is version 0.2.0, and VASP is version 6.6.1, in our patched build r10. PET-MAD gives forces in two ways, as the gradient of its energy and by a quicker direct prediction, which needn't agree with it. This cell was quenched with the gradient, and the glasses in the method's own check against measurements with the direct forces. The optical permittivity is from r²SCAN in VASP.", "check_against_measurements": {"summary": "Barriers for holes were compared with 18 photoemission values from three groups, mostly of simple oxides on GaN. A change of insulator within one group's values was 0.63 eV off, against 1.03 eV for predicting no change, but among the metal oxides alone it was hardly better than predicting no change. Barriers for electrons failed the same check (1.6 eV off, no better than no change), and oxynitrides, the interface's own dipole and the other properties are unchecked.", "properties": {"barrier for holes": {"bar": "missed, with an error in a change of 0.63 eV, where 0.5 was allowed and predicting no change gives 1.03", "least_change_taken_as_resolved": "0.65 eV"}}, "failed": {"barrier for electrons": "an error in a change of 1.63 eV, against a bar of 0.50 and 1.60 for predicting no change"}}, "known_limit": "Against 12 measured cases on GaN and SiC, ten of this method's conduction edges were within about 0.8 eV, as often high as low. MgO's was about 3 eV too low, and that of an oxide of Al and Ti 1.5 eV too high. So a change in the barrier for electrons between insulators was no better than predicting none.", "caveats": ["By our own rule, a cell is partly crystallised if its cations' strongest Bragg peak is over half a perfect crystal's. Glassy ones have 0.15 to 0.4 of it, and some lie between.", "The hybrid's gaps of these glasses can miss those of real films by about 2 eV either way. Silica's is 9.9 eV against a measured 8.9 (Afanas'ev and Stesmans, 2000), and MgO's barriers on GaN are 2.3 eV for holes and 0.1 for electrons, against a measured 1.2 and 2.8 (Supardan and colleagues, 2019)."], "quench_ps": 13.8, "partly_crystallised": false, "density_g_cm3": 3.891, "optical_permittivity_zz": 3.025, "gap_ev": {"r2scan": 2.866, "hse06": 3.96, "dielectric_dependent_pbe0": 5.508, "dielectric_dependent_pbe0_with_vibrations": 5.476}, "cations": {"Al": {"anions_around": 4.611, "median_bond_angstrom": 1.81}, "Sn": {"anions_around": 5.333, "median_bond_angstrom": 2.056}}, "largest_force_left_ev_angstrom": 0.028, "structure_from_learned_potential": {"lattice_angstrom": [[11.121, 0.0, 0.0], [0.0, 11.121, 0.0], [0.0, 0.0, 11.121]], "sites_fractional": [["Al", 0.2317, 0.7894, 0.8895], ["O", 0.5355, 0.5116, 0.5059], ["Al", 0.9824, 0.7482, 0.7735], ["O", 0.6717, 0.0561, 0.4431], ["O", 0.2957, 0.71, 0.4585], ["O", 0.6405, 0.9093, 0.2371], ["O", 0.3693, 0.3647, 0.5513], ["Al", 0.0106, 0.6144, 0.5343], ["O", 0.3848, 0.0027, 0.1705], ["Al", 0.2589, 0.9055, 0.1595], ["O", 0.8905, 0.3195, 0.9616], ["O", 0.4655, 0.9204, 0.4063], ["O", 0.3706, 0.5723, 0.0225], ["O", 0.705, 0.5185, 0.893], ["Al", 0.5783, 0.6668, 0.2335], ["O", 0.0104, 0.282, 0.2209], ["O", 0.9458, 0.8536, 0.209], ["O", 0.3146, 0.2506, 0.0848], ["O", 0.0847, 0.178, 0.5263], ["O", 0.8889, 0.8064, 0.649], ["O", 0.4216, 0.1955, 0.8742], ["O", 0.4345, 0.3141, 0.2867], ["O", 0.5038, 0.5238, 0.2519], ["O", 0.7441, 0.6792, 0.2484], ["O", 0.7801, 0.8364, 0.0512], ["Al", 0.5446, 0.4155, 0.3732], ["Sn", 0.7645, 0.0048, 0.9882], ["O", 0.1196, 0.1982, 0.9108], ["Al", 0.738, 0.1937, 0.7665], ["Al", 0.9975, 0.2884, 0.8456], ["Sn", 0.2568, 0.2421, 0.5117], ["O", 0.2727, 0.5526, 0.6768], ["Al", 0.4271, 0.7211, 0.0463], ["O", 0.5299, 0.1592, 0.1288], ["O", 0.8781, 0.539, 0.4765], ["O", 0.2945, 0.1338, 0.3515], ["Al", 0.2725, 0.2523, 0.9255], ["Al", 0.5791, 0.6692, 0.54], ["O", 0.6679, 0.2574, 0.9019], ["O", 0.1191, 0.5659, 0.4317], ["O", 0.907, 0.0196, 0.5429], ["Al", 0.7404, 0.3855, 0.9676], ["Al", 0.396, 0.7853, 0.3552], ["O", 0.4378, 0.752, 0.2025], ["Al", 0.8218, 0.5573, 0.3142], ["O", 0.2448, 0.8537, 0.3067], ["O", 0.2766, 0.4025, 0.8708], ["O", 0.7586, 0.0429, 0.8204], ["Al", 0.1571, 0.7238, 0.3656], ["O", 0.7402, 0.3689, 0.6808], ["Al", 0.3787, 0.1703, 0.2109], ["O", 0.0261, 0.7637, 0.4596], ["O", 0.1405, 0.9986, 0.114], ["Al", 0.9922, 0.1112, 0.6382], ["Al", 0.7389, 0.767, 0.6929], ["Al", 0.3006, 0.7002, 0.6178], ["Al", 0.2038, 0.6178, 0.0723], ["Al", 0.5133, 0.8935, 0.8525], ["Al", 0.543, 0.9985, 0.1441], ["O", 0.2126, 0.4609, 0.1365], ["O", 0.1455, 0.6496, 0.2212], ["Al", 0.4152, 0.4714, 0.8958], ["Al", 0.1595, 0.519, 0.7859], ["Al", 0.4173, 0.4986, 0.62], ["O", 0.5753, 0.9677, 0.9884], ["O", 0.1717, 0.6266, 0.9112], ["O", 0.2828, 0.1678, 0.6929], ["O", 0.0507, 0.6318, 0.6876], ["O", 0.2383, 0.9615, 0.5341], ["O", 0.2548, 0.9632, 0.8921], ["O", 0.9417, 0.0454, 0.0261], ["O", 0.763, 0.1091, 0.1389], ["O", 0.6547, 0.819, 0.5638], ["O", 0.1463, 0.3288, 0.3825], ["O", 0.7068, 0.4583, 0.3528], ["O", 0.2585, 0.7781, 0.0578], ["O", 0.5563, 0.7228, 0.3872], ["Al", 0.583, 0.1578, 0.5214], ["O", 0.5013, 0.4715, 0.7617], ["Sn", 0.3907, 0.4224, 0.1497], ["Sn", 0.0866, 0.0126, 0.9266], ["Sn", 0.2533, 0.9813, 0.7062], ["O", 0.2402, 0.7982, 0.7241], ["O", 0.6928, 0.6169, 0.6515], ["Sn", 0.7175, 0.7, 0.9507], ["Sn", 0.7723, 0.3809, 0.5029], ["O", 0.6033, 0.1704, 0.6793], ["O", 0.6152, 0.2942, 0.4593], ["O", 0.4439, 0.9834, 0.7429], ["O", 0.8029, 0.8868, 0.3887], ["O", 0.9059, 0.2055, 0.7362], ["O", 0.6422, 0.8041, 0.8186], ["O", 0.4992, 0.3875, 0.0052], ["O", 0.4527, 0.6735, 0.6327], ["O", 0.4126, 0.7826, 0.9019], ["Al", 0.8288, 0.0677, 0.4114], ["Al", 0.6299, 0.8935, 0.4164], ["O", 0.4321, 0.1214, 0.537], ["O", 0.0618, 0.8316, 0.8844], ["Sn", 0.8603, 0.2618, 0.1375], ["O", 0.0516, 0.41, 0.7754], ["Al", 0.9964, 0.993, 0.1794], ["O", 0.8662, 0.2401, 0.4351], ["Al", 0.4454, 0.143, 0.7187], ["Al", 0.0236, 0.2194, 0.3738], ["Al", 0.6591, 0.4933, 0.7405], ["Al", 0.53, 0.2305, 0.9863], ["O", 0.8454, 0.7, 0.8327], ["O", 0.7286, 0.3769, 0.1218], ["O", 0.9351, 0.5077, 0.225], ["O", 0.5851, 0.674, 0.0635], ["Al", 0.914, 0.8647, 0.5046], ["Sn", 0.0973, 0.4708, 0.2783], ["O", 0.9599, 0.0782, 0.3112], ["Al", 0.3496, 0.0154, 0.4428], ["Al", 0.7923, 0.8327, 0.2242], ["O", 0.0734, 0.0216, 0.7384]]}, "structure_after_r2scan": {"lattice_angstrom": [[11.204, -0.102, -0.196], [-0.102, 11.279, -0.154], [-0.196, -0.154, 10.784]], "sites_fractional": [["Al", 0.2283, 0.7925, 0.8881], ["O", 0.525, 0.5108, 0.5058], ["Al", 0.982, 0.7445, 0.7766], ["O", 0.6705, 0.0587, 0.4447], ["O", 0.2969, 0.7146, 0.4579], ["O", 0.636, 0.9071, 0.2407], ["O", 0.3681, 0.3552, 0.5773], ["Al", 0.0103, 0.6171, 0.53], ["O", 0.3921, 0.0032, 0.1661], ["Al", 0.2645, 0.9087, 0.1564], ["O", 0.9032, 0.3174, 0.9704], ["O", 0.4644, 0.9198, 0.4171], ["O", 0.3644, 0.5709, 0.02], ["O", 0.7208, 0.5158, 0.9011], ["Al", 0.5729, 0.6608, 0.2323], ["O", 0.9955, 0.2984, 0.2309], ["O", 0.9426, 0.8562, 0.2217], ["O", 0.313, 0.2486, 0.0731], ["O", 0.0905, 0.1862, 0.5287], ["O", 0.8912, 0.8065, 0.6496], ["O", 0.4436, 0.1971, 0.8766], ["O", 0.4209, 0.3161, 0.2919], ["O", 0.4981, 0.5197, 0.2476], ["O", 0.7384, 0.6782, 0.2482], ["O", 0.7789, 0.8331, 0.0558], ["Al", 0.5406, 0.4159, 0.3698], ["Sn", 0.7613, 0.9902, 0.9781], ["O", 0.1218, 0.197, 0.909], ["Al", 0.7422, 0.1909, 0.7656], ["Al", 0.0035, 0.2893, 0.8497], ["Sn", 0.2648, 0.2397, 0.4975], ["O", 0.2717, 0.5552, 0.6739], ["Al", 0.4245, 0.7188, 0.0413], ["O", 0.5309, 0.1656, 0.1358], ["O", 0.8809, 0.5352, 0.4725], ["O", 0.2892, 0.1289, 0.3381], ["Al", 0.2826, 0.2408, 0.8924], ["Al", 0.5766, 0.6678, 0.5446], ["O", 0.68, 0.261, 0.9028], ["O", 0.1191, 0.5704, 0.4296], ["O", 0.9165, 0.0215, 0.5384], ["Al", 0.7593, 0.3853, 0.9753], ["Al", 0.4016, 0.7826, 0.3579], ["O", 0.4353, 0.7462, 0.2023], ["Al", 0.8173, 0.5561, 0.3093], ["O", 0.2543, 0.8668, 0.3121], ["O", 0.2839, 0.3962, 0.8609], ["O", 0.7618, 0.0403, 0.8113], ["Al", 0.1577, 0.7277, 0.3656], ["O", 0.7423, 0.3712, 0.6807], ["Al", 0.3776, 0.1698, 0.2014], ["O", 0.0285, 0.7657, 0.4602], ["O", 0.1394, 0.9942, 0.1193], ["Al", 0.9996, 0.1166, 0.6389], ["Al", 0.7431, 0.7678, 0.6972], ["Al", 0.3043, 0.6998, 0.6207], ["Al", 0.2048, 0.6187, 0.0693], ["Al", 0.5116, 0.8877, 0.8477], ["Al", 0.5522, 0.0074, 0.1446], ["O", 0.2038, 0.4629, 0.1318], ["O", 0.1483, 0.6555, 0.2175], ["Al", 0.4186, 0.4682, 0.8972], ["Al", 0.1572, 0.5197, 0.7793], ["Al", 0.4155, 0.4982, 0.6244], ["O", 0.5761, 0.967, 0.9851], ["O", 0.1672, 0.6292, 0.906], ["O", 0.2864, 0.1635, 0.7224], ["O", 0.0463, 0.6282, 0.689], ["O", 0.2265, 0.976, 0.5308], ["O", 0.2546, 0.964, 0.8988], ["O", 0.9395, 0.0468, 0.0292], ["O", 0.7489, 0.093, 0.1325], ["O", 0.6532, 0.8189, 0.5704], ["O", 0.1495, 0.3348, 0.3823], ["O", 0.7007, 0.4623, 0.3527], ["O", 0.2604, 0.7789, 0.0568], ["O", 0.5539, 0.7199, 0.3898], ["Al", 0.5751, 0.1601, 0.5145], ["O", 0.5081, 0.4796, 0.7675], ["Sn", 0.3772, 0.416, 0.145], ["Sn", 0.0875, 0.0168, 0.9282], ["Sn", 0.2535, 0.9821, 0.7081], ["O", 0.2355, 0.8008, 0.7182], ["O", 0.6937, 0.6165, 0.6541], ["Sn", 0.7168, 0.6944, 0.9544], ["Sn", 0.7713, 0.3809, 0.5004], ["O", 0.605, 0.1687, 0.6761], ["O", 0.6118, 0.294, 0.4525], ["O", 0.4436, 0.9797, 0.7384], ["O", 0.7988, 0.8872, 0.3952], ["O", 0.9075, 0.2046, 0.7365], ["O", 0.6434, 0.8029, 0.8236], ["O", 0.5024, 0.3922, 0.0124], ["O", 0.4542, 0.6748, 0.6395], ["O", 0.4082, 0.7824, 0.8963], ["Al", 0.8258, 0.0693, 0.4126], ["Al", 0.6278, 0.8949, 0.4226], ["O", 0.422, 0.1251, 0.5343], ["O", 0.0629, 0.835, 0.8873], ["Sn", 0.8591, 0.2344, 0.135], ["O", 0.053, 0.4077, 0.7752], ["Al", 0.9972, 0.9886, 0.1827], ["O", 0.8655, 0.2403, 0.4437], ["Al", 0.4513, 0.139, 0.7202], ["Al", 0.02, 0.2307, 0.38], ["Al", 0.6642, 0.4926, 0.7427], ["Al", 0.5471, 0.2419, 0.9947], ["O", 0.8439, 0.7079, 0.8363], ["O", 0.734, 0.3552, 0.1282], ["O", 0.9325, 0.5268, 0.2156], ["O", 0.5793, 0.6701, 0.0579], ["Al", 0.9195, 0.8671, 0.5058], ["Sn", 0.0897, 0.473, 0.2725], ["O", 0.9493, 0.091, 0.3015], ["Al", 0.3328, 0.0014, 0.424], ["Al", 0.788, 0.8321, 0.2303], ["O", 0.0744, 0.0204, 0.737]]}, "run_times": ["r²SCAN and HSE06 on the channel's crystal in our DFT code (4 atoms): 11 s on 16 vCPUs (Intel Xeon).", "melt and quench of the insulator on the channel with PET-MAD, 10 runs (307 atoms): 689 to 3,049 s each on 16 vCPUs (AMD EPYC, Intel Xeon).", "r²SCAN relaxation of the stack in our DFT code, 10 runs (397 atoms): 289 to 475 s each on 16 vCPUs (AMD EPYC, Intel Xeon).", "melt, quench and vibrations of the glass with PET-MAD, on its energy's gradient, 6 runs (117 atoms): 5,423 to 5,804 s each on 4 vCPUs (AMD EPYC).", "r²SCAN relaxation of the glass in our DFT code, 6 runs (117 atoms): 84 to 351 s each on 16 vCPUs (AMD EPYC, Intel Xeon).", "levels of the glass in our DFT code, once with HSE06 and twice with dielectric-dependent PBE0, 6 runs (117 atoms): 170 to 510 s each on 16 vCPUs (AMD EPYC, Intel Xeon)."]}